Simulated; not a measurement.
{"formula": "MgTaPt6", "space_group": "P4/mmm", "property": "electric field gradients and quadrupole couplings", "method": {"name": "r²SCAN", "program": "dft", "known_error": "These runs use's own PAW data, which differ from the ground state's."}, "notes": ["The gradients are for atoms at rest. Vzz is the tensor's principal value of largest size. A coupling is the size of eQVzz/h, for the isotope's tabulated quadrupole moment Q (Stone, IAEA, INDC(NDS)-0833, 2021). A site's number counts its element's sites in the structure's order.", "Spin–orbit coupling is left out, which can move the gradients at and beside Ta and Pt. In our tests it moved some heavy elements' by next to nothing, and Bi's in Bi₂Se₃ by over half."], "caution": "Some of these results are doubtful; see the notes after them.", "structure": {"cell": {"a": 3.959, "c": 7.852}, "sites": [["Mg", "1a", 0, 0, 0], ["Ta", "1b", 0, 0, 0.5], ["Pt", "1c", 0.5, 0.5, 0], ["Pt", "1d", 0.5, 0.5, 0.5], ["Pt", "4i", 0, 0.5, 0.2551]], "relaxed_in": "r²SCAN", "starting_structure": "a calculated one from the Alexandria database"}, "values": {"sites": {"Mg": {"Vzz_1e21_V_per_m2": 0.32, "asymmetry": 0.0, "isotope": "25Mg", "quadrupole_coupling_size_MHz": 1.52, "highest_NQR_line_MHz": 0.455}, "Ta": {"Vzz_1e21_V_per_m2": -2.25, "asymmetry": 0.0, "isotope": "181Ta", "quadrupole_coupling_size_MHz": 173, "highest_NQR_line_MHz": 37.0}, "Pt1": {"Vzz_1e21_V_per_m2": -4.79, "asymmetry": 0.0, "Vzz_axis": "along c"}, "Pt2": {"Vzz_1e21_V_per_m2": -6.35, "asymmetry": 0.0, "Vzz_axis": "along c"}, "Pt3": {"Vzz_1e21_V_per_m2": -8.11, "asymmetry": 0.13, "Vzz_axis": "at right angles to c"}}}, "ground_state": {"method": "r²SCAN", "program": "dft", "energy_above_hull_meV_per_atom": 0, "magnetic_order": "none"}, "notes_on_the_results": {"notes": ["By Löwdin's projections in the DFT code, Pt1's d orbitals hold 9.15 electrons, and dxy + dx²−y² − (dxz + dyz)/2 − dz² is +0.15, with z along the axis of Vzz; Pt2's d orbitals hold 8.93 electrons, and dxy + dx²−y² − (dxz + dyz)/2 − dz² is −0.04, with z along the axis of Vzz; Pt3's d orbitals hold 9.00 electrons, and dxy + dx²−y² − (dxz + dyz)/2 − dz² is +0.03, with z along the axis of Vzz. These counts move charge from anions to cations, so they compare only between sites with like neighbours, and to about 0.03 electron. A positive imbalance makes Vzz more positive, but uneven p orbitals, which aren't counted, often outweigh it.", "The gradient at Pt1, Pt2 and Pt3 is what is left of large parts that cancel.", "At Mg and Ta, a coarser mesh of k-points may change the gradient by up to a quarter, or by 0.04 × 10²¹ V/m² where it is small.", "We haven't compared a gradient at Pt1, Pt2 and Pt3 with measurement, so the known error doesn't cover it."]}, "run_times": {"this_property": ["r²SCAN single point with electric field gradients (8 atoms, 3,150 k-points): 2.0 min on 4 vCPUs (Intel Xeon).", "r²SCAN single point with electric field gradients on a coarser k-mesh as a check (8 atoms, 1,536 k-points): 73 s on 4 vCPUs (Intel Xeon).", "r²SCAN single point (8 atoms, 810 k-points): 18 s on 4 vCPUs (AMD EPYC).", "Together these used 14 vCPU-minutes."]}}